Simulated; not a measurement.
{"material": "amorphous SiO₂/largely crystalline HfO₂ with an oxide layer of 50% Bi and 50% La", "family": "dipole layers between amorphous silica and largely crystalline hafnia", "design": {"dopant": "La", "codopant": "Bi", "share": 50}, "added_cations_1e14_per_cm2": {"Bi": 3.63, "La": 3.63}, "method": "Learned potentials made this structure. NEP89 quenched the two films, and PET-MAD relaxed them, and then, with every mass set to 25 u, melted the middle of the stack at 5000 K, held it at 3200 K for 4.5 ps, cooled it to 1400 K in 9 ps and then to 100 K, and relaxed it. r²SCAN at 500 eV (PAW, Γ point, dipole correction) then relaxed it for up to 12 steps, towards 0.12 eV/Å. Atoms tagged 0 stayed where the potentials put them, and those tagged 2 moved as one body. The undoped stacks' and crystalline oxides' values were calculated beforehand in the DFT code, with the same PAW files. A threshold shift is the vacuum step of a blank, which is the same stack with a layer of HfO₂, less this stack's.", "check_against_measurements": "This method missed its check: for six elements, differences between mean shifts were 0.32 V off, where 0.25 was allowed and predicting no change gives 0.44. That supports a large change's direction, and not its size. The other quantities are unchecked. No measured shift was compared for Bi.", "limits": "There is no silicon channel, gate metal or fixed charge, and the layer was put at the interface by hand. The potentials have no explicit long-range electrostatics. PET-MAD's energies favour large dipoles more than r²SCAN's do, so it probably exaggerates differences between layers. The slab's free faces can set its gap. The melt's height is fixed by an assumed volume for each oxide, which the added thickness mostly repeats.", "note": "This is one small glass. Its step scatters from glass to glass by 0.6 to 1.2 V, depending on the layer, so only the mean of many is a prediction. A state's shares are as the DFT code divides it among the atoms, and another division would give other shares.", "zero_of_the_shifts": "The blank only adds HfO₂ to HfO₂, which should shift nothing, yet its vacuum step lies 0.26 ± 0.05 V from that of the stack with no layer, for an unknown cause. So the zero of these shifts is unsure by about that much, and those from the blank were mostly more negative than the measured ones.", "threshold_shift_of_all_cells_V": {"mean": -0.727, "standard_error": 0.077, "cells": 128, "mean_from_the_stack_with_no_layer": -0.463}, "r2SCAN": {"vacuum_step_hafnia_less_silica_eV": -0.709, "slab_gap_eV": 3.581, "highest_filled_state_shares": {"Si": 0.0, "O": 0.95, "Hf": 0.05, "Bi": 0.0, "La": 0.0}, "lowest_empty_state_shares": {"Si": 0.0, "O": 0.48, "Hf": 0.07, "Bi": 0.42, "La": 0.02}, "threshold_shift_V": -1.204, "largest_force_left_eV_per_angstrom": 0.078, "dopants": {"Bi": {"effective_coordination_number": 4.43, "oxygen_bond_angstrom": 2.288, "share_of_its_oxygens_on_Si": 0.24, "share_of_its_oxygens_on_Hf": 0.71}, "La": {"effective_coordination_number": 5.48, "oxygen_bond_angstrom": 2.426, "share_of_its_oxygens_on_Si": 0.53, "share_of_its_oxygens_on_Hf": 0.42}}, "Si_O_Si_bridges": 43, "oxygens_on_one_Si": 10, "O_O_bonds": 0}, "structure_from_the_learned_potentials": {"cell_angstrom": [10.5, 10.5, 30.0], "elements": "Si Si O O O O Si Si O Si Si Si O O Si O O O O O Si Si Si O Si Si O O Si Si O Si O O O O O Si Si O O O O O O O O O O O Si O Si O O O Si O O O Si O O O O O O O O Si Si O O O O O O O O Hf Hf O Hf Hf O O Hf O O Hf Hf O O O Hf O O O O O O O Hf O O Hf Hf Hf Hf O O Hf Hf O O O Hf Hf O O O O O O Hf O O Hf Hf O O O O Hf O O Hf O O O Hf O Hf O O O O O O Bi O La O O O Bi Bi Bi La O O La La O", "tags": "01010001011101111101010101100000111011110001101110110101101000011001101012222211222222211221121212121111111222211221222111212212121221111122111111111111111111111111", "positions_angstrom": [[0.085, 1.847, 6.484], [1.12, 8.251, 9.547], [5.733, 1.923, 9.146], [0.395, 1.063, 11.469], [9.48, 2.924, 5.852], [9.494, 8.159, 6.423], [8.336, 3.964, 6.479], [1.726, 0.117, 11.62], [6.788, 7.422, 6.194], [3.172, 2.658, 11.414], [6.813, 1.366, 10.206], [2.623, 6.728, 13.068], [6.843, 3.628, 5.905], [5.833, 6.388, 11.254], [4.989, 7.731, 11.321], [1.679, 4.951, 15.441], [5.934, 8.746, 12.172], [8.031, 10.203, 12.786], [8.656, 5.58, 6.375], [7.696, 6.111, 13.245], [0.212, 9.227, 6.775], [0.238, 2.707, 11.535], [4.4, 2.756, 8.751], [9.771, 3.122, 12.747], [8.275, 7.118, 6.855], [8.812, 7.185, 9.944], [1.554, 9.259, 10.752], [4.267, 8.167, 5.412], [3.259, 9.254, 6.162], [3.869, 7.798, 8.531], [1.657, 8.867, 6.051], [5.261, 3.991, 6.166], [6.677, 4.155, 11.602], [8.392, 5.812, 10.695], [7.51, 9.271, 15.732], [4.216, 2.88, 5.541], [3.559, 7.513, 12.006], [2.741, 9.423, 14.362], [7.174, 5.674, 11.785], [3.631, 3.337, 10.021], [1.594, 2.156, 5.934], [10.28, 0.24, 6.288], [2.362, 7.375, 8.958], [4.758, 8.187, 9.805], [1.976, 10.258, 13.177], [8.092, 7.309, 8.476], [8.306, 1.733, 9.723], [2.994, 1.049, 11.163], [6.496, 1.751, 11.781], [3.715, 9.208, 7.733], [5.922, 3.1, 12.546], [8.32, 8.342, 10.959], [5.203, 6.975, 6.091], [1.863, 2.275, 16.257], [8.313, 3.641, 8.06], [4.318, 9.439, 14.419], [7.3, 9.435, 11.579], [0.012, 2.103, 8.085], [10.429, 7.222, 9.917], [4.516, 6.73, 7.531], [3.172, 1.799, 6.211], [5.078, 5.465, 5.466], [3.427, 1.845, 7.822], [1.744, 3.255, 11.857], [10.175, 3.393, 10.175], [3.462, 0.288, 5.655], [4.916, 3.97, 7.778], [2.184, 7.873, 14.175], [6.806, 10.266, 10.281], [9.313, 2.744, 8.953], [3.296, 5.236, 15.391], [0.502, 9.185, 8.393], [0.183, 7.876, 19.526], [4.296, 4.184, 22.775], [1.819, 2.429, 24.533], [4.628, 5.934, 24.587], [9.878, 2.427, 24.587], [1.819, 5.931, 24.533], [3.009, 2.416, 20.871], [9.516, 6.061, 19.292], [3.185, 9.431, 23.06], [7.068, 9.432, 24.531], [5.773, 7.68, 24.161], [0.522, 4.176, 24.162], [4.296, 0.682, 22.776], [1.768, 7.682, 22.574], [0.521, 7.678, 24.161], [5.408, 8.98, 20.07], [5.115, 0.762, 18.24], [0.524, 0.677, 24.163], [8.436, 9.43, 23.06], [7.002, 1.658, 16.119], [5.869, 6.048, 20.126], [9.548, 0.678, 22.775], [4.081, 9.554, 18.766], [7.018, 7.677, 22.574], [2.372, 0.518, 18.522], [1.819, 9.429, 24.533], [0.567, 5.662, 20.469], [7.07, 5.933, 24.534], [10.059, 7.144, 15.293], [2.67, 9.491, 20.801], [6.99, 4.274, 20.323], [5.254, 8.942, 17.236], [5.789, 3.808, 18.71], [1.916, 7.498, 20.444], [1.904, 4.153, 20.443], [3.185, 5.933, 23.06], [5.771, 0.68, 24.162], [4.627, 9.43, 24.587], [7.066, 2.429, 24.532], [6.68, 0.082, 17.188], [9.282, 9.292, 19.128], [9.879, 5.928, 24.585], [1.768, 4.18, 22.577], [2.962, 7.796, 18.758], [8.435, 2.427, 23.061], [8.436, 5.928, 23.059], [4.625, 2.434, 24.588], [8.32, 9.196, 20.925], [2.19, 3.998, 18.421], [8.539, 4.179, 18.901], [9.546, 4.176, 22.776], [7.999, 2.554, 20.881], [3.185, 2.432, 23.06], [7.018, 0.68, 22.575], [10.369, 0.312, 19.933], [5.77, 4.182, 24.163], [0.796, 0.565, 16.721], [7.016, 4.182, 22.577], [8.242, 5.892, 20.93], [1.768, 0.682, 22.575], [9.546, 7.679, 22.773], [6.86, 7.784, 20.523], [6.26, 6.092, 16.883], [3.06, 5.861, 20.897], [9.283, 2.038, 19.457], [1.296, 6.082, 12.527], [4.297, 7.682, 22.773], [9.878, 9.428, 24.586], [1.736, 0.859, 20.466], [0.466, 2.676, 20.368], [0.528, 3.838, 16.765], [10.357, 9.345, 17.341], [10.201, 2.149, 17.644], [0.073, 5.653, 17.626], [2.089, 9.808, 15.802], [6.518, 3.232, 14.021], [4.263, 4.099, 16.04], [9.25, 9.041, 14.547], [8.125, 0.415, 18.537], [7.027, 3.988, 16.474], [8.129, 7.59, 18.85], [4.303, 3.019, 12.508], [3.66, 5.691, 13.849], [1.172, 7.449, 16.677], [4.66, 5.83, 18.286], [3.634, 2.508, 17.583], [5.64, 7.773, 15.251], [9.407, 3.874, 15.566], [3.56, 6.608, 16.239], [8.35, 1.737, 14.014], [9.991, 5.369, 13.687], [10.017, 0.522, 15.173]]}, "structure_after_r2SCAN": {"cell_angstrom": [10.5, 10.5, 30.0], "elements": "Si Si O O O O Si Si O Si Si Si O O Si O O O O O Si Si Si O Si Si O O Si Si O Si O O O O O Si Si O O O O O O O O O O O Si O Si O O O Si O O O Si O O O O O O O O Si Si O O O O O O O O Hf Hf O Hf Hf O O Hf O O Hf Hf O O O Hf O O O O O O O Hf O O Hf Hf Hf Hf O O Hf Hf O O O Hf Hf O O O O O O Hf O O Hf Hf O O O O Hf O O Hf O O O Hf O Hf O O O O O O Bi O La O O O Bi Bi Bi La O O La La O", "tags": "01010001011101111101010101100000111011110001101110110101101000011001101012222211222222211221121212121111111222211221222111212212121221111122111111111111111111111111", "positions_angstrom": [[0.085, 1.847, 6.484], [1.094, 8.208, 9.53], [5.733, 1.923, 9.146], [0.384, 0.914, 11.407], [9.48, 2.924, 5.852], [9.494, 8.159, 6.423], [8.336, 3.964, 6.479], [1.711, -0.014, 11.646], [6.788, 7.422, 6.194], [3.161, 2.518, 11.426], [6.819, 1.3, 10.164], [2.469, 6.456, 12.974], [6.843, 3.628, 5.905], [5.786, 6.268, 11.208], [4.907, 7.588, 11.316], [1.42, 4.487, 15.322], [5.828, 8.644, 12.134], [7.914, 10.057, 12.76], [8.656, 5.58, 6.375], [7.645, 6.022, 13.201], [0.212, 9.227, 6.775], [0.223, 2.545, 11.526], [4.4, 2.756, 8.751], [9.721, 2.873, 12.734], [8.275, 7.118, 6.855], [8.783, 7.115, 9.94], [1.55, 9.135, 10.777], [4.267, 8.167, 5.412], [3.259, 9.254, 6.162], [3.869, 7.798, 8.531], [1.657, 8.867, 6.051], [5.261, 3.991, 6.166], [6.662, 4.048, 11.62], [8.345, 5.719, 10.639], [7.245, 8.774, 15.694], [4.216, 2.88, 5.541], [3.492, 7.246, 11.984], [2.564, 9.118, 14.346], [7.135, 5.576, 11.739], [3.599, 3.246, 10.043], [1.594, 2.156, 5.934], [10.28, 0.24, 6.288], [2.362, 7.375, 8.958], [4.724, 8.139, 9.827], [1.89, 10.085, 13.205], [8.092, 7.309, 8.476], [8.304, 1.682, 9.667], [2.997, 0.904, 11.208], [6.51, 1.645, 11.747], [3.715, 9.208, 7.733], [5.922, 2.96, 12.538], [8.24, 8.234, 10.964], [5.203, 6.975, 6.091], [1.579, 1.779, 16.142], [8.313, 3.641, 8.06], [4.142, 9.102, 14.443], [7.191, 9.33, 11.528], [0.012, 2.103, 8.085], [10.397, 7.179, 9.886], [4.516, 6.73, 7.531], [3.172, 1.799, 6.211], [5.078, 5.465, 5.466], [3.427, 1.845, 7.822], [1.724, 3.08, 11.888], [10.17, 3.328, 10.208], [3.462, 0.288, 5.655], [4.916, 3.97, 7.778], [1.996, 7.598, 14.054], [6.779, 10.193, 10.222], [9.313, 2.744, 8.953], [3.026, 4.823, 15.299], [0.502, 9.185, 8.393], [-0.1, 7.324, 19.509], [3.988, 3.592, 22.727], [1.511, 1.837, 24.485], [4.32, 5.342, 24.539], [9.57, 1.834, 24.54], [1.511, 5.339, 24.486], [2.716, 1.836, 20.848], [9.252, 5.507, 19.253], [2.877, 8.838, 23.012], [6.76, 8.84, 24.484], [5.465, 7.088, 24.114], [0.213, 3.584, 24.115], [3.987, 0.09, 22.728], [1.46, 7.089, 22.526], [0.212, 7.085, 24.114], [5.131, 8.382, 20.032], [4.876, 0.251, 18.261], [0.216, 0.085, 24.115], [8.128, 8.838, 23.012], [6.737, 1.216, 16.074], [5.578, 5.462, 20.093], [9.24, 0.086, 22.727], [3.833, 9.052, 18.743], [6.71, 7.085, 22.527], [2.092, 0.004, 18.484], [1.511, 8.837, 24.485], [0.306, 5.077, 20.398], [6.762, 5.34, 24.486], [9.857, 6.806, 15.31], [2.387, 8.925, 20.766], [6.703, 3.699, 20.264], [4.979, 8.469, 17.199], [5.496, 3.264, 18.633], [1.645, 6.933, 20.401], [1.648, 3.571, 20.392], [2.876, 5.341, 23.012], [5.462, 0.088, 24.114], [4.319, 8.838, 24.539], [6.758, 1.837, 24.484], [6.401, -0.38, 17.109], [8.988, 8.742, 19.112], [9.57, 5.336, 24.537], [1.46, 3.588, 22.529], [2.692, 7.274, 18.723], [8.127, 1.835, 23.013], [8.127, 5.336, 23.012], [4.317, 1.841, 24.54], [8.028, 8.615, 20.886], [1.998, 3.419, 18.359], [8.234, 3.649, 18.829], [9.238, 3.584, 22.728], [7.733, 1.99, 20.814], [2.877, 1.84, 23.012], [6.71, 0.087, 22.528], [10.061, -0.232, 19.923], [5.462, 3.589, 24.116], [0.52, 0.082, 16.706], [6.707, 3.589, 22.529], [7.966, 5.306, 20.879], [1.46, 0.09, 22.527], [9.238, 7.087, 22.725], [6.581, 7.187, 20.472], [5.948, 5.614, 16.862], [2.78, 5.286, 20.843], [9.013, 1.488, 19.391], [1.143, 5.818, 12.417], [3.988, 7.09, 22.726], [9.57, 8.835, 24.539], [1.441, 0.292, 20.422], [0.199, 2.124, 20.271], [0.306, 3.361, 16.698], [10.168, 8.861, 17.389], [9.932, 1.689, 17.581], [-0.154, 5.147, 17.587], [1.875, 9.394, 15.799], [6.502, 3.049, 14.024], [3.971, 3.657, 15.928], [8.906, 8.574, 14.409], [7.872, -0.131, 18.447], [6.802, 3.54, 16.484], [7.863, 7.028, 18.805], [4.306, 2.874, 12.506], [3.445, 5.382, 13.798], [0.924, 7.068, 16.714], [4.346, 5.297, 18.25], [3.394, 1.988, 17.407], [5.348, 7.306, 15.238], [9.211, 3.439, 15.5], [3.269, 6.153, 16.208], [8.305, 1.474, 14.034], [9.883, 5.082, 13.678], [9.738, -0.054, 15.159]]}, "run_times": ["melt and quench of 2 cells with the learned potential PET-MAD, 64 runs (164 atoms): 2,328 to 7,603 s each on 4 vCPUs (AMD EPYC, Intel Xeon).", "r²SCAN relaxation, 128 runs (164 atoms): 131 to 1,027 s each on 16 vCPUs (AMD EPYC, Intel Xeon).", "HSE06 single point, 4 runs (164 atoms): 417 to 1,067 s each on 16 vCPUs (AMD EPYC, Intel Xeon)."]}